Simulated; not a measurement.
{"what": "Modifying a surface, as before an etch: O replaced by 2 Cl, on bare wurtzite ZnO(10-10)", "coverage": "6 exchanges in the cell, which is 4.5 per nm², or 3/4 for each (1×1) cell of the unreconstructed face", "series": "The coverage changes, through 1, 2, 4, 6 and 8 in the cell.", "method": "Plane-wave PAW DFT in our DFT code, with a smooth cutoff centred on 570 eV, a Γ-centred 2×2 mesh, a dipole correction, and Gaussian smearing of 0.02 eV, extrapolated to zero. Slabs and gases were relaxed in r²SCAN+rVV10. RPBE, rev-vdW-DF2 and HSE06 are single points on the r²SCAN+rVV10 structures and lattice, and of those only rev-vdW-DF2 has dispersion. The cell keeps the untreated lattice, so a modified layer can be strained. Energies have no zero-point, thermal or spin–orbit terms, and none is a barrier. Each slab's energy had a search for lower electronic states, spin-polarised ones included (a lighter one in HSE06). Each gas is the lowest of a few shapes, in each functional's own lowest spin, which needn't be the measured ground state.", "starting_surface": "Zn₆₄O₆₄, over 134.1 Å². The slab was cut from the bulk crystal, with 4 bilayers, of which the lowest 2 are held. Its back is bare and relaxed.", "search": "Basin hopping with short anneals, on the learned potentials PET-MAD-XS and PET-MAD-S (1.6), which have no spin, tried 20,543 structures, with the added atoms on the surface, in its bonds and beneath it. From the lowest, 400 more were tried on another learned potential. The lowest structures at a lower coverage (repeated at other sites) and with other added elements were also tried here, first on a learned potential. The surface's own atoms could move, but none was added or lost beyond the exchange, which fixes only the net composition. A structure didn't count if a molecule had come off, if two like added atoms had bonded, if one lay among the held atoms, or if it stood over 6 Å above the starting top. DFT calculated 20 of them and relaxed 15, with PET-MAD-S choosing the optimiser's steps. The lowest in this cell needn't be the real surface's form, nor one that it can reach.", "known_errors": "This surface's values haven't been checked against measurements. On elemental metals, r²SCAN+rVV10 overbound 14 measured adatoms by a mean 12% of their bonds (0.41 eV), and RPBE erred by 5%. Against nine measured enthalpies of reactions among main-group gases, the bare electronic energies were off by a mean 2% (0.16 eV) in r²SCAN+rVV10, 8% in RPBE, 5% in rev-vdW-DF2 and 2% in HSE06. Against four of tungsten's fluorides, which also lack spin–orbit coupling, r²SCAN+rVV10 overbound by a mean 7% (0.9 eV). Removal energies haven't been checked against measurements, and aren't etch rates. They can jump by several eV between coverages, with how well the hole heals. Of about 1,600 whose remaining atoms another calculation also reached, a fifth were over 10% lower with the rest in its lowest known form. RPBE's removal energies can be far below the others'. In one test each on Si, TiN and HfO₂, relaxing the slabs in RPBE at its own volume raised them by 1, 5 and 19% (up to 0.65 eV), which closed under a fifth of that difference. A second search, twice as hard and from another seed, ended over 0.05 eV a cell above or below the first in 3 of 78 plain overlayers, and in 33 of 76 rebuilt layers. Those 33 differed by a median 3% of the mean reaction energy (0.04 eV), and four by over 10%. On the same structures and one k-point, VASP differed from our DFT code by a mean 0.7% in both 173 reaction energies (0.01 eV) and 100 removal energies (0.03 eV). Lower structures can still have been missed. A rebuilt layer's shift of levels depends on the structure that its search ended in, which all the methods share. In 76 such layers a second search moved it by a mean 22% (0.24 eV) in r²SCAN+rVV10, and by up to 2 eV, with a change of sign. It moved 78 plain overlayers' shifts by a mean 4%, and seven of those by 0.05 to 0.5 eV.", "lowest_structure_in_r²SCAN+rVV10": "Back bonds broken in the cell, besides those of the atoms that were exchanged: 1. Added atoms that lie beneath a neighbour: 1. Atoms other than H, N, O, S and halogens that lie over 1.2 Å from the starting places that they best match: 3 Zn (up to 4.9 Å; 3 lifted by over 1.5 Å, and at most 2.3). New bonds among the surface's own atoms: 3 Zn–O.", "reaction_energies_eV (negative is downhill)": [{"reaction": "O(surface) + 2 HCl(g) → 2 Cl(surface) + H₂O(g)", "mean_from_the_starting_surface": {"r²SCAN+rVV10": -2.38, "RPBE": -1.75, "rev-vdW-DF2": -2.15, "HSE06": -2.18}, "methods_on_its_sign": "they agree", "mean_from_4_to_6_in_the_cell": {"r²SCAN+rVV10": -1.96, "RPBE": -1.37, "rev-vdW-DF2": -1.8, "HSE06": -1.8}}, {"reaction": "O(surface) + Cl₂(g) → 2 Cl(surface) + 1/2 O₂(g)", "mean_from_the_starting_surface": {"r²SCAN+rVV10": -1.81, "RPBE": -1.2, "rev-vdW-DF2": -1.45, "HSE06": -1.52}, "methods_on_its_sign": "they agree"}], "taking_off_an_atom": {"about": "The energy to take one atom of the surface into the gas, alone or with ligands from within 5 Å. PET-MAD-S ranked up to 12 unlike atoms that have enough within that reach, mostly with only their own and the nearest others, and DFT relaxed what the easiest of those left behind. That had no further search, so each value is an upper bound on its reaction's energy in this cell. A lone atom was taken from a modified site. Bonds and moves are net changes, since a like atom can drop into the hole. Only these products were tried.", "from_this_surface": [{"leaves_as": "ZnCl₂(g)", "its_unpaired_electrons_in_r²SCAN+rVV10": 0, "energy_eV": {"r²SCAN+rVV10": 2.61, "RPBE": 0.94, "rev-vdW-DF2": 2.09, "HSE06": 1.79}, "methods_on_the_sign": "they agree", "bonds_cut": {"Zn–O": 1, "Zn–Cl": 2}, "its_ligands": "It had 2 of its 2 ligands already.", "atoms_tried": 12, "largest_move_of_the_rest_Å": 0.6}]}, "the_modified_layer": {"about": "All in r²SCAN+rVV10, as means over each group. For the surface's own atoms, two numbers are the values before and after the modification. Bonds are judged by distance. A back bond joins two of the starting surface's atoms, other than H and terminal groups, and counts as broken once it's 25% longer or another atom has gone into it. ICOHP (more negative for a stronger covalent bond, and not a bond energy) and the bond order ICOBI come from our DFT code's own, still provisional projection, and compare only between bonds of the same elements. Bader's charges are left out where their basins are in doubt. Löwdin's depend on the projection, and show only trends.", "added_atoms": [{"atoms": "8 Cl, bonded to 2 Zn", "height_over_those_Å": 1.27, "Bader_charge_e": -0.6, "Löwdin_charge_e": -0.57, "Cl–Zn": {"length_Å": 2.291, "range_Å": [2.21, 2.34], "ICOHP_eV": -1.81, "ICOBI": 0.26}}, {"atoms": "2 Cl, bonded to 3 Zn", "height_over_those_Å": 1.1, "Bader_charge_e": -0.61, "Löwdin_charge_e": -0.58, "Cl–Zn": {"length_Å": 2.463, "range_Å": [2.29, 2.66], "ICOHP_eV": -1.22, "ICOBI": 0.18}}, {"atoms": "1 Cl, bonded to 1 Zn", "height_over_those_Å": 0.31, "Bader_charge_e": -0.6, "Löwdin_charge_e": -0.57, "Cl–Zn": {"length_Å": 2.201, "ICOHP_eV": -2.28, "ICOBI": 0.36}}, {"atoms": "1 Cl, bonded to 3 Zn, with at least one of those over 0.6 Å above it", "height_over_those_Å": 0.55, "Bader_charge_e": -0.64, "Löwdin_charge_e": -0.59, "Cl–Zn": {"length_Å": 2.411, "range_Å": [2.3, 2.58], "ICOHP_eV": -1.32, "ICOBI": 0.18}}], "lowest_and_highest_added_atom_over_the_starting_top_Å": [-0.66, 3.17], "mean_distance_to_the_nearest_like_added_atom_Å": {"Cl": 3.41}, "the_surface's_atoms": [{"atoms": "11 Zn, bonded to 1 Cl of the added atoms", "rise_Å": 0.06, "Bader_charge_e": [1.27, 1.27], "change_of_Löwdin_charge_e": -0.02, "back_bonds_an_atom": {"before": 3.7, "kept": 3.0, "lost_in_the_exchange": 0.7}, "kept_back_bonds": {"to": "O", "length_Å": [1.94, 1.95], "ICOHP_eV": [-2.19, -2.1], "ICOBI": [0.279, 0.265]}}, {"atoms": "3 Zn, bonded to 2 Cl of the added atoms", "rise_Å": 0.16, "Bader_charge_e": [1.27, 1.25], "change_of_Löwdin_charge_e": -0.04, "back_bonds_an_atom": {"before": 3.7, "kept": 2.0, "lost_in_the_exchange": 1.7}, "kept_back_bonds": {"to": "O", "length_Å": [1.965, 1.926], "ICOHP_eV": [-2.01, -2.16], "ICOBI": [0.256, 0.277]}}, {"atoms": "3 lifted Zn, bonded to 3 Cl of the added atoms", "rise_Å": 2.26, "Bader_charge_e": [1.24, 1.21], "change_of_Löwdin_charge_e": -0.05, "back_bonds_an_atom": {"before": 3.0, "kept": 0.0, "broken": 0.3, "lost_in_the_exchange": 2.7, "new": {"O": 1.0}}}], "broken_back_bonds_in_the_cell": 1}, "levels_eV": {"about": "The edges are the highest filled and lowest empty levels on the mesh, from the vacuum over the top face. The whole slab's are often states of its untreated back. They are a thin slab's, which may be surface states, and aren't the bulk's ionisation energy or electron affinity.", "edges": {"r²SCAN+rVV10": {"before": {"whole_slab": [-5.91, -4.65]}, "after": {"whole_slab": [-6.52, -5.22]}}, "HSE06": {"before": {"whole_slab": [-6.7, -4.17]}, "after": {"whole_slab": [-7.35, -4.84]}}}, "rise_of_the_vacuum_level_over_the_held_atoms'_potential": {"r²SCAN+rVV10": 0.69, "RPBE": 0.74, "rev-vdW-DF2": 0.61, "HSE06": 0.81}}, "other_structures": {"others_that_r²SCAN+rVV10_relaxed_to_within_0.01_to_0.2_eV_a_cell": 1, "some_with_other_sites_or_bonds (which needn't be the next lowest)": [{"r²SCAN+rVV10_energy_above_this_one_eV_a_cell": 0.66, "added_atoms": "9 Cl bonded to 2 Zn; 3 Cl bonded to 3 Zn. Broken bonds of the surface's own: 0. New ones: 4."}]}, "structure": {"about": "Relaxed in r²SCAN+rVV10, in Cartesian Å, and without its 64 deepest atoms.", "cell": [[12.903, 0.0, 0.0], [0.0, 10.392, 0.0], [0.0, 0.0, 29.0]], "added": ["Cl 3.35 5.17 14.49", "Cl 7.00 5.82 14.05", "Cl 0.85 2.60 13.58", "Cl 0.46 6.83 13.57", "Cl 9.70 2.58 13.53", "Cl 6.04 2.53 13.51", "Cl 11.38 10.05 12.05", "Cl 4.75 10.06 11.98", "Cl 8.06 10.11 11.94", "Cl 3.37 7.25 10.74", "Cl 9.88 7.25 10.68", "Cl 6.60 7.22 10.66"], "others": ["Zn 5.12 4.71 13.25", "Zn 8.15 4.11 13.22", "Zn 1.42 4.82 13.21", "Zn 1.05 7.94 11.64", "O 1.53 9.74 11.39", "O 4.88 4.37 11.37", "Zn 11.29 2.49 11.35", "Zn 1.53 2.51 11.34", "Zn 4.88 2.37 11.33", "O 1.63 4.47 11.32", "O 11.36 4.36 11.30", "O 8.09 4.20 11.28", "Zn 8.12 2.23 11.12", "Zn 9.75 4.95 10.52", "Zn 12.84 5.19 10.47", "Zn 3.04 10.32 10.46", "Zn 3.25 4.96 10.46", "O 3.19 1.94 10.45", "Zn 6.50 4.94 10.44", "Zn 9.81 10.21 10.42", "Zn 6.37 10.25 10.39", "Zn 0.06 10.35 10.37", "O 12.89 1.90 10.34", "O 9.78 1.79 10.27", "O 6.43 1.84 10.26", "O 0.19 7.04 10.26", "O 3.23 9.76 8.58", "O 9.67 9.69 8.57", "O 9.67 4.53 8.56", "O 3.24 4.52 8.56", "O 6.44 9.71 8.55", "Zn 3.20 2.54 8.54", "Zn 12.90 7.72 8.54", "O 6.45 4.53 8.53", "O 12.87 9.72 8.53", "O 0.01 4.52 8.52", "Zn 12.90 2.58 8.51", "Zn 9.71 2.57 8.47", "Zn 3.20 7.80 8.46", "Zn 9.70 7.72 8.46", "Zn 6.46 7.75 8.44", "Zn 6.44 2.55 8.44", "Zn 1.60 5.18 7.65", "Zn 11.30 5.15 7.65", "Zn 8.08 5.15 7.63", "Zn 8.08 10.36 7.63", "Zn 1.59 10.36 7.62", "Zn 4.82 5.16 7.62", "Zn 4.82 10.38 7.62", "Zn 11.28 10.37 7.62", "O 4.83 7.14 7.58", "O 1.62 1.93 7.57", "O 4.81 1.94 7.56", "O 8.07 7.13 7.56", "O 8.08 1.93 7.56", "O 1.65 7.14 7.54", "O 11.30 1.93 7.54", "O 11.30 7.12 7.54"]}, "run_times": ["r²SCAN+rVV10 relaxation of the starting surface in our DFT code, with other functionals' single points (128 atoms): 846 s on 16 vCPUs (AMD EPYC).", "r²SCAN+rVV10 relaxations of a gas in our DFT code, with other functionals' single points, 5 runs (2 to 3 atoms): 93 to 800 s each on 8 vCPUs (AMD EPYC).", "relaxations with the treatment undone, on the learned potential PET-MAD-S (1.6): 95 s on 16 vCPUs (AMD EPYC 9755).", "HSE06 single points in our DFT code, from r²SCAN+rVV10's states, 2 runs (128 to 134 atoms): 46 to 73 s each on one H200.", "basin hopping on the learned potentials PET-MAD-XS and PET-MAD-S (1.6), 2 runs (134 atoms): 2,695 to 4,525 s each on 16 vCPUs (AMD EPYC, Intel Xeon).", "random changes to structures, with no calculation, 2 runs: 8 to 10 s each on 4 vCPUs (Intel Xeon).", "relaxations with a learned potential, and not DFT, 5 runs (134 atoms): 2 to 28 s each on one shared H100.", "r²SCAN+rVV10 relaxations of a coverage's candidates in our DFT code, with other functionals' single points (134 atoms): 4,140 s on 16 vCPUs (AMD EPYC).", "r²SCAN+rVV10 relaxations of the surfaces that products leave behind, in our DFT code, with other functionals' single points (131 atoms): 1,249 s on 16 vCPUs (AMD EPYC)."]}